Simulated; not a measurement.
{"formula": "Ta4MoOSe9", "space_group": "R3m", "property": "band gap", "method": {"name": "HSE06, without phonons or spin–orbit coupling", "program": "dft", "known_error": "In our tests HSE06 left no gap in two magnets that are measured to have one of about 1 eV or more."}, "notes": ["The calculation keeps the crystal's symmetry, so it could miss a gap that needs orbitals or charges to order, or atoms to pair.", "Spin–orbit coupling, which is left out, can open a gap in a partly filled 4d or 5d shell.", "An atomic sphere holds only a third to three quarters of a 4d or 5d ion's spin.", "The remaining notes are on the crystal's structure and ground state.", "The magnetic orders were compared without spin–orbit coupling, which is strong on Ta, and can change which is lowest.", "r²SCAN+rVV10 can give a metal moments that are too large, or that the real one lacks, and can choose the wrong order."], "caution": "The crystal's structure or ground state is in some doubt; see the notes after the results.", "values": {"band_gap_eV": 0.0, "sizes_of_the_largest_moments_within_atomic_spheres_μB": {"Ta": 0.37}}, "structure": {"cell": {"a": 3.366, "c": 95.038}, "sites": [["Ta", "3a", 0, 0, 0], ["Ta", "3a", 0, 0, 0.1951], ["Ta", "3a", 0, 0, 0.3907], ["Ta", "3a", 0, 0, 0.7928], ["Mo", "3a", 0, 0, 0.5965], ["O", "3a", 0, 0, 0.3433], ["Se", "3a", 0, 0, 0.1083], ["Se", "3a", 0, 0, 0.144], ["Se", "3a", 0, 0, 0.3147], ["Se", "3a", 0, 0, 0.5106], ["Se", "3a", 0, 0, 0.5462], ["Se", "3a", 0, 0, 0.7061], ["Se", "3a", 0, 0, 0.7418], ["Se", "3a", 0, 0, 0.9126], ["Se", "3a", 0, 0, 0.947]], "relaxed_in": "r²SCAN+rVV10", "starting_structure": "a calculated one, made by putting other elements into a structure from the Materials Project or the Crystallography Open Database and relaxing it with the learned potential PET-OMat"}, "ground_state": {"method": "r²SCAN+rVV10", "program": "dft", "energy_above_hull_meV_per_atom": 105, "band_gap_eV": 0.0, "band_gap_with_spin_orbit_eV": 0.0, "magnetic_order": "ferrimagnetic", "kind_of_order_is_decided_in_this_method": false}, "notes_on_the_results": {"notes": ["Neither spin has a gap at the Fermi level in HSE06.", "The remaining notes are on the crystal's structure and ground state.", "The magnetic order is undecided, since the lowest states are too close to rank with confidence.", "The Ta ions lie on a symmetry axis and, by a rough count from the net moment, may have their d level partly filled, and no run started from a Jahn–Teller distortion that alternates from ion to ion. So r²SCAN+rVV10 could have missed a gap that needs such a distortion, or an order of the orbitals or charges."]}, "run_times": {"this_property": ["HSE06 single point with band energies (15 atoms, 64 k-points, bands at 6 k-points, spin-polarised): 3.9 min on 16 vCPUs (AMD EPYC).", "HSE06 single point with band energies (15 atoms, 64 k-points, bands at 6 k-points, spin-polarised): 3.4 min on 32 vCPUs (AMD EPYC).", "PBEsol+U single point, 7 runs (15 atoms, 25 k-points, spin-polarised): 15 to 38 s each on 4 vCPUs, summing to 3.3 min.", "PBEsol+U search for the lowest filling of the orbitals (15 atoms, 25 k-points, spin-polarised, light settings): 2.3 min on 4 vCPUs (AMD EPYC).", "Together these used 3.2 vCPU-hours."]}}